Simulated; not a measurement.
{"formula": "VMoAs4", "space_group": "Cm", "property": "magnetic moments under pressure", "method": {"name": "r²SCAN, from cells of slightly less and more volume with the shape and atoms relaxed, at 0 K", "program": "dft", "known_error": "In our tests of r²SCAN on three strongly magnetic metals, the net moment's fall with pressure was within 12% of the measured one in two of them, but three times too small in YFe₂, and in 29 crystals whose d ln m/d ln V was 1 or more, another meta-GGA found no magnetic order in half, and typically differed by a factor of two in the rest."}, "notes": ["The remaining notes are on the crystal's structure and ground state.", "r²SCAN can give a metal moments that are too large, or that the real one lacks, and can choose the wrong order."], "values": {"log_moment_slope_with_log_volume": 3.26, "hydrostatic_bulk_modulus_GPa": 134}, "structure": {"cell": {"a": 9.09, "b": 3.31, "c": 7.597, "beta": 119.64}, "sites": [["V", "2a", 0, 0, 0], ["Mo", "2a", 0.3126, 0, 0.3984], ["As", "2a", 0.013, 0, 0.6724], ["As", "2a", 0.3045, 0, 0.7371], ["As", "2a", 0.5581, 0, 0.2992], ["As", "2a", 0.7515, 0, 0.0933]], "relaxed_in": "r²SCAN", "starting_structure": "a calculated one from the Open Quantum Materials Database"}, "ground_state": {"method": "r²SCAN", "program": "dft", "energy_above_hull_meV_per_atom": 0, "magnetic_order": "ferromagnetic"}, "notes_on_the_results": {"notes": ["With 2% less and more volume (steps of 0.02 in ln V), and the shape and atoms relaxed, in the same magnetic order, the pressure changes by +2.81 and −2.56 GPa, which is a bulk modulus of 134 GPa. Each 1% of volume changes a by 0.30%, b by 0.38% and c by 0.33%, and the angles too.", "The integral of the spin density's size, which is 0.19 μB per atom, changes by −6.39% when squeezed and by +6.65% when stretched, so d ln m/d ln V is 3.26. The net moment changes by −0.029 and +0.029 μB per formula unit."]}, "run_times": {"this_property": ["r²SCAN relaxation in a fixed cell, 7 runs (6 atoms, 960 k-points, spin-polarised): from 26 s (1 step) to 76 s (5 steps) on 16 vCPUs (AMD EPYC), summing to 6.5 min."]}}